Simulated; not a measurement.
{"formula": "SrLaAsTe", "space_group": "R3m", "property": "infrared spectrum", "method": {"name": "r²SCAN+rVV10, from the harmonic vibrations at Γ and the Born charges, with the response to a field in r²SCAN", "program": "dft", "known_error": "In our tests of r²SCAN on 200 measured infrared and Raman lines of 41 crystals, half of the frequencies were within 1.6% and nine in ten within 7%, soft ones worst, but no intensity was compared with a measurement."}, "notes": ["By symmetry, the optical modes are 3A1 + 3E, seen in both Raman and infrared spectra.", "Only a few kinds of bond are examined in naming a mode's motion, so it may also stretch others.", "The lines are at their harmonic, transverse frequencies. Stability away from Γ wasn't calculated. Intensities are areas, averaged over directions and for a mole of the formula as it's written. A relative one has the largest as 100. Brackets give the direction of the field that is absorbed. Only the main shares of the kinetic energy are given.", "The values leave out spin–orbit coupling.", "The remaining notes are on the crystal's structure and ground state.", "Without spin–orbit coupling, a narrow gap in r²SCAN+rVV10 of a compound of Sb, Te, Hg or Tl can be too wide as well as too narrow.", "With spin–orbit coupling a gap in r²SCAN+rVV10 is usually too narrow, so it needn't be nearer the real one than the gap without."], "values": {"infrared_active_lines": 6, "strongest_line_cm-1": 141, "its_intensity_km_per_mol": 750, "total_intensity_km_per_mol": 1200, "highest_polar_longitudinal_frequency_cm-1": 197, "lines": [{"frequency_cm-1": 91, "symmetry": "E (⊥ c)", "relative_intensity": 10, "raman_active": true, "kinetic_energy": "La 49%, Te 31%, Sr 16%"}, {"frequency_cm-1": 104, "symmetry": "E (⊥ c)", "relative_intensity": 6, "raman_active": true, "kinetic_energy": "Sr 52%, Te 40%"}, {"frequency_cm-1": 123, "symmetry": "A1 (∥ c)", "relative_intensity": 19, "raman_active": true, "kinetic_energy": "Te 67%, Sr 18%"}, {"frequency_cm-1": 141, "symmetry": "E (⊥ c)", "relative_intensity": 100, "raman_active": true, "kinetic_energy": "As 73%, La 16%", "motion": "stretches La–As and Sr–As"}, {"frequency_cm-1": 150, "symmetry": "A1 (∥ c)", "relative_intensity": 18, "raman_active": true, "kinetic_energy": "As 51%, Sr 44%", "motion": "stretches Sr–As"}, {"frequency_cm-1": 162, "symmetry": "A1 (∥ c)", "relative_intensity": 6, "raman_active": true, "kinetic_energy": "La 51%, As 31%, Sr 18%", "motion": "stretches La–As"}]}, "structure": {"cell": {"a": 4.511, "c": 22.513}, "sites": [["Sr", "3a", 0, 0, 0], ["La", "3a", 0, 0, 0.4833], ["As", "3a", 0, 0, 0.7485], ["Te", "3a", 0, 0, 0.241]], "relaxed_in": "r²SCAN+rVV10", "starting_structure": "a calculated one from the Alexandria database"}, "ground_state": {"method": "r²SCAN+rVV10", "program": "dft", "energy_above_hull_meV_per_atom": 73, "magnetic_order": "none"}, "notes_on_the_results": {"notes": ["The Born charges, as means over directions and each element's atoms, are 2.50 for Sr, 3.77 for La, −3.59 for As and −2.68 for Te. A line's dipole needn't follow from the mean Born charges, since their principal values run from 2.72 to 4.30 for La."]}, "run_times": {"this_property": ["r²SCAN+rVV10 finite-difference Γ-point phonons with their ground state (4 atoms, 196 k-points): 28 s on 16 vCPUs (Intel Xeon).", "r²SCAN DFPT permittivity and Born charges with their ground state (4 atoms, 196 k-points, further k-points of its own for the field's response): 63 s on 4 vCPUs (AMD EPYC).", "Together these used 12 vCPU-minutes."]}}